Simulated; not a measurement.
{"formula": "InTaO4", "space_group": "C2/m", "property": "band gap under pressure", "method": {"name": "r²SCAN, from cells of slightly less and more volume with the shape and atoms relaxed, at 0 K", "program": "dft", "known_error": "In our tests of r²SCAN on nine mostly stiff crystals without moments, the gap's dE/d ln V was on average 1.0 eV from the measured one and its dE/dP 7 meV per GPa, though a soft crystal's error per GPa can be many times that."}, "notes": ["The slopes leave out spin–orbit coupling, which can change them.", "The remaining notes are on the crystal's structure and ground state.", "In a wide-gap oxide of Ti, V, Nb, Ta, Mo or W, the gap in r²SCAN is typically 0 to 15% below the measured edge of absorption, by our tests."], "caution": "The crystal's structure or ground state is in some doubt; see the notes after the results.", "structure": {"cell": {"a": 13.255, "b": 3.889, "c": 6.949, "beta": 107.44}, "sites": [["In", "4i", 0.1928, 0, 0.2952], ["Ta", "4i", 0.0994, 0, 0.7135], ["O", "4i", 0.0509, 0, 0.3726], ["O", "4i", 0.1311, 0, 0.9861], ["O", "4i", 0.2465, 0, 0.6477], ["O", "4i", 0.3739, 0, 0.3069]], "relaxed_in": "r²SCAN", "starting_structure": "a calculated one from the Alexandria database"}, "values": {"gap_slope_with_pressure_meV_per_GPa": 50.8, "gap_slope_with_log_volume_eV": -8.93, "least_direct_gap_slope_with_log_volume_eV": -9.01, "hydrostatic_bulk_modulus_GPa": 176}, "measured": ["Measured on TaInO4 (P2/c): bulk modulus 179 GPa (powder, X-ray diffraction under pressure)."], "ground_state": {"method": "r²SCAN", "program": "dft", "energy_above_hull_meV_per_atom": 55, "band_gap_eV": 4.13, "band_gap_with_spin_orbit_eV": 4.12, "magnetic_order": "none"}, "notes_on_the_results": {"notes": ["With 2% less and more volume (steps of 0.02 in ln V), and the shape and atoms relaxed, the pressure changes by +3.67 and −3.36 GPa, which is a bulk modulus of 176 GPa. Each 1% of volume changes a by 0.39%, b by 0.27% and c by 0.36%, and the angles too.", "The r²SCAN gap changes by +176 meV when squeezed and by −181 meV when stretched, so dE/d ln V is −8.93 eV and dE/dP is 50.8 meV per GPa.", "The least direct gap changes by +176 meV when squeezed and by −184 meV when stretched, so its dE/d ln V is −9.01 eV and its dE/dP is 51.3 meV per GPa.", "The remaining notes are on the crystal's structure and ground state.", "The crystal lies 55 meV per atom above another structure of this formula, a measured one (COD 4329321) in space group P2/c."]}, "run_times": {"this_property": ["r²SCAN relaxation in a fixed cell, 7 runs (12 atoms, 240 k-points): from 10 s (3 steps) to 21 s (6 steps) on 16 vCPUs (AMD EPYC), summing to 1.9 min.", "r²SCAN single point with band energies, 3 runs (12 atoms, bands at 64 k-points): from 12 s to 21 s (both of those: 72 k-points) on 4 vCPUs (AMD EPYC), summing to 46 s.", "Together these used 33 vCPU-minutes."]}}